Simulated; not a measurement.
{"formula": "SrMg3Ir", "space_group": "P4/nmm", "property": "Bader charges", "method": {"name": "r²SCAN, with Bader's analysis of the density", "program": "our DFT code", "known_error": "In our tests on over 100 crystals, our DFT code's and VASP's mean charges of an element differed by 0.01 e in the median, and by about 0.3 e at most, in perchlorates, where our DFT code's match a calculation with all the electrons."}, "notes": ["A Bader charge is not an oxidation state: in a salt it's usually smaller, and in an alloy it also counts how the atoms share the space.", "Our own script averages the atoms' charges, and gives any maximum of the density on a bond between two like atoms of a non-metal or metalloid to those atoms.", "Electrons between the atoms, as in an electride, count as an atom's unless the density has a maximum there.", "The values leave out spin–orbit coupling."], "caution": "The crystal's structure or ground state is in some doubt; see the notes after the results.", "structure": {"origin_choice": 2, "cell": {"a": 7.123, "c": 5.082}, "sites": [["Sr", "2a", 0.75, 0.25, 0], ["Mg", "2c", 0.25, 0.25, 0.0538], ["Mg", "4e", 0, 0, 0.5], ["Ir", "2c", 0.25, 0.25, 0.5551]], "relaxed_in": "r²SCAN", "starting_structure": "a calculated one from the Open Quantum Materials Database"}, "values": {"mean_charges_e": {"Sr": 1.3, "Mg": 1.25, "Ir": -5.05}, "mean_basin_volumes_Å3": {"Sr": 23.9, "Mg": 11.3, "Ir": 71.2}}, "ground_state": {"method": "r²SCAN", "program": "our DFT code", "energy_above_hull_meV_per_atom": 39, "magnetic_order": "none"}, "notes_on_the_results": {"notes": ["The remaining notes are on the crystal's structure and ground state.", "The crystal's relaxation moved far from the starting structure."]}, "run_times": {"this_property": ["Our DFT code, r²SCAN single point with Bader charges (10 atoms, 350 k-points): 25 s on 4 vCPUs (AMD EPYC)."]}}